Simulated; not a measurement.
{"formula": "Ca2InTaO6", "space_group": "P2_1/c", "property": "spin–orbit splittings at the band edges", "method": {"name": "r²SCAN with spin–orbit coupling", "program": "dft", "known_error": "In our tests on 11 semiconductors with no atom heavier than tellurium, r²SCAN's split-off energies were typically 5% under the measured ones (in Carrier and Wei, arXiv:cond-mat/0403409), while its gaps are usually too narrow, and its spin splittings have had only one test against measurement (Sakano et al., arXiv:1205.3005)."}, "notes": ["The bands, and so the gap, were made self-consistent with spin–orbit coupling, with no atom moved.", "The crystal has an inversion, which with time reversal keeps every level twofold, so no band's spins are split.", "Coordinates of k are in the reciprocal axes of the conventional cell.", "The remaining notes are on the crystal's structure and ground state.", "In a wide-gap oxide of Ti, V, Nb, Ta, Mo or W, the gap in r²SCAN is typically 0 to 15% below the measured edge of absorption, by our tests."], "structure": {"cell": {"a": 5.514, "b": 5.718, "c": 9.634, "beta": 124.73}, "sites": [["Ca", "4e", 0.2329, 0.0544, 0.7472], ["In", "2a", 0, 0, 0], ["Ta", "2d", 0.5, 0, 0.5], ["O", "4e", 0.157, 0.1898, 0.4488], ["O", "4e", 0.2549, 0.7126, 0.4404], ["O", "4e", 0.3667, 0.0405, 0.2611]], "relaxed_in": "r²SCAN", "starting_structure": "a calculated one from the Materials Project"}, "values": {"r²SCAN_gap_without_the_coupling_eV": 4.61, "r²SCAN_gap_with_the_coupling_eV": 4.59, "valence_top_at": "zone-boundary point k = (0.5, 0, 0)", "conduction_bottom_at": "Γ", "valence_spin_splitting_meV": 0, "valence_spin_splitting_coefficient_α_eV_Å": 0, "conduction_spin_splitting_meV": 0, "conduction_spin_splitting_coefficient_α_eV_Å": 0}, "ground_state": {"method": "r²SCAN", "program": "dft", "energy_above_hull_meV_per_atom": 0, "magnetic_order": "none"}, "notes_on_the_results": {"notes": ["Without the coupling, neither edge is a threefold level that lies clear of the other bands, so no split-off energy is given."]}, "run_times": {"this_property": ["r²SCAN+SOC single point with band energies (20 atoms, 36 k-points, with a search for the band edges over many further k-points): 17 s on 16 vCPUs (AMD EPYC)."]}}